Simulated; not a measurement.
{"formula": "Na2S", "space_group": "Fm-3m", "property": "phonon spectrum", "method": {"name": "harmonic phonons by finite displacements in r²SCAN", "program": "The DFT code for the forces and phonopy 4.13 for the interpolation, with our own scripts for the force constants and sums", "known_error": "In our tests of r²SCAN on insulators without moments, the highest optical frequency at Γ, without any longitudinal shift, was typically 1.3% from the measured one (91 crystals) and the entropy at 298 K 1.2% (62), with nine in ten within about 6 and 4%, but one soft polar mode was 30% too low."}, "notes": ["The force constants are from frozen waves at 11 distinct wavevectors, on a superlattice that is at least 22 Å across.", "The LO–TO splitting is from Born charges and ε∞ found by perturbation theory with r²SCAN.", "The optical frequencies at Γ are without the shift of the longitudinal modes.", "The sums over the modes are given whether or not the crystal survives to each temperature, and leave out anharmonicity and thermal expansion.", "An instability between the calculated wavevectors could be missed, as could a weak one to a uniform strain.", "The Debye temperature is that of a Debye spectrum with the same mean frequency, and can lie far from the usual one, which rests on the sound waves.", "The dispersion's lines are in the reciprocal axes of the conventional cell, and run from Γ up to the wave that doubles the primitive cell. A point with * is interpolated, which is least sure for the lowest branches, and can make a real mode imaginary. At ζ = 0 the longitudinal modes have their shift for that direction.", "The remaining notes are on the crystal's structure and ground state.", "The gap in r²SCAN is typically 20 to 30% too narrow, by our tests."], "caution": "The crystal's structure or ground state is in some doubt; see the notes after the results.", "structure": {"cell": {"a": 6.509}, "sites": [["Na", "8c", 0.25, 0.25, 0.25], ["S", "4a", 0, 0, 0]], "relaxed_in": "r²SCAN", "starting_structure": "a measured one from the Crystallography Open Database"}, "values": {"has_imaginary_modes": false, "highest_frequency_cm-1": 296, "optical_frequencies_at_gamma_cm-1": [193, 193, 193, 213, 213, 213], "highest_longitudinal_frequency_at_gamma_cm-1": 296, "frequencies_at_zone_boundary_cm-1": {"L": [101, 101, 170, 170, 178, 206, 216, 216, 226], "X": [118, 126, 126, 155, 155, 220, 226, 226, 250]}, "dispersion_cm-1": {"(ζ, 0, 0)": {"ζ = 0": [0, 0, 0, 193, 193, 193, 213, 213, 296], "ζ = 1/4*": [40, 40, 70, 184, 189, 189, 216, 216, 292], "ζ = 1/2": [77, 77, 135, 160, 183, 183, 219, 219, 284], "ζ = 3/4*": [109, 109, 132, 168, 168, 189, 224, 224, 267], "ζ = 1": [118, 126, 126, 155, 155, 220, 226, 226, 250]}, "(ζ, ζ, 0)": {"ζ = 0": [0, 0, 0, 193, 193, 193, 213, 213, 296], "ζ = 1/4": [57, 59, 95, 182, 184, 194, 214, 214, 285], "ζ = 1/2": [102, 110, 160, 162, 170, 199, 212, 218, 255], "ζ = 3/4": [118, 137, 137, 144, 183, 215, 216, 223, 239], "ζ = 1": [118, 126, 126, 155, 155, 220, 226, 226, 250]}, "(ζ, ζ, ζ)": {"ζ = 0": [0, 0, 0, 193, 193, 193, 213, 213, 296], "ζ = 1/8*": [36, 36, 60, 190, 190, 192, 214, 214, 291], "ζ = 1/4*": [68, 68, 117, 183, 183, 187, 215, 215, 276], "ζ = 3/8*": [91, 91, 167, 175, 175, 184, 216, 216, 252], "ζ = 1/2": [101, 101, 170, 170, 178, 206, 216, 216, 226]}}, "density_of_states": {"bin_width_cm-1": 20, "percent_of_modes": [0, 0, 1, 2, 4, 10, 9, 9, 13, 15, 17, 11, 5, 3, 1]}, "mean_frequency_cm-1": 175, "mean_frequency_by_element_cm-1": {"Na": 169, "S": 187}, "debye_temperature_of_the_mean_frequency_K": 336, "widest_gap_cm-1": 0, "zero_point_energy_meV_per_atom": 32.6, "vibrational_free_energy_meV_per_atom": {"50 K": 32, "100 K": 30, "200 K": 13, "298 K": -14, "600 K": -141, "1000 K": -369}, "vibrational_entropy_J_per_K_mol_atoms": {"50 K": 2.1, "100 K": 9.1, "200 K": 22.2, "298 K": 31.2, "600 K": 48.1, "1000 K": 60.7}, "isochoric_heat_capacity_J_per_K_mol_atoms": {"50 K": 5.5, "100 K": 15.1, "200 K": 21.7, "298 K": 23.4, "600 K": 24.5, "1000 K": 24.8}, "isochoric_specific_heat_at_298_K_J_per_g_K": 0.9, "mean_on_site_force_constant_N_per_m": {"Na": 42, "S": 72}, "rms_displacement_along_one_axis_at_298_K_Å": {"Na": 0.13, "S": 0.108}, "rms_displacement_along_one_axis_at_0_K_Å": {"Na": 0.07, "S": 0.057}}, "measured": ["Measured: heat capacity 82.8 J/(mol K), or 27.6 J/(K·mol of atoms) (298 K).", "Measured: heat capacity 83 J/(mol K), or 27.7 J/(K·mol of atoms).", "Measured: heat capacity 79 J/(mol K) (298 K).", "Measured: standard entropy 96.2 J/(mol K) (cubic, 298 K).", "Measured: standard entropy 96 J/(mol K)."], "ground_state": {"method": "r²SCAN", "program": "dft", "energy_above_hull_meV_per_atom": 0, "magnetic_order": "none"}, "notes_on_the_results": {"notes": ["The zone's boundary is listed only where a wave doubles the cell. The softest mode there has 52% of its kinetic energy on Na and 48% on S, and moves the atoms mostly across the wavevector. S moves furthest.", "The spectrum has no gap wider than 6 cm⁻¹.", "The remaining notes are on the crystal's structure and ground state.", "Learned potentials relaxed some other structures of this formula and put them higher, and DFT didn't calculate them, so one may still be lower."]}, "run_times": {"this_property": ["r²SCAN single point, 10 runs: from 5 s (3 atoms, 256 k-points) to 15 s (12 atoms, 64 k-points) on 4 vCPUs (AMD EPYC), summing to 1.7 min.", "r²SCAN single point, 13 runs (24 atoms, 32 k-points): 9 to 12 s each on 16 vCPUs (AMD EPYC), summing to 2.2 min.", "r²SCAN DFPT permittivity and Born charges with their ground state (3 atoms, 5×5×5 k-mesh, further k-points of its own for the field's response): 9 s on 4 vCPUs (AMD EPYC).", "phonopy, phonon spectrum and thermal properties from given force constants (3 atoms): 2 s on 4 vCPUs (AMD EPYC).", "phonopy, phonon density of states from given force constants (3 atoms): 5 s on 4 vCPUs (AMD EPYC).", "phonopy, phonon dispersion from given force constants (3 atoms): 2 s on 4 vCPUs (AMD EPYC).", "Together these used 43 vCPU-minutes."]}}